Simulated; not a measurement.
{"formula": "Co3RhAs4", "space_group": "Pm", "property": "electric field gradients and quadrupole couplings", "method": {"name": "r²SCAN", "program": "dft", "known_error": "In our tests on 74 crystals, none a known magnet or with a U, 83 quadrupole couplings lay typically 10% from the measured ones, but small ones can be far off, and in four salts with nearly degenerate d orbitals Fe's Mössbauer splittings were mostly 1.6 to 3 times too large."}, "notes": ["The gradients are for atoms at rest. Vzz is the tensor's principal value of largest size. A coupling is the size of eQVzz/h, for the isotope's tabulated quadrupole moment Q (Stone, IAEA, INDC(NDS)-0833, 2021). A site's number counts its element's sites in the structure's order.", "The gradients are those of the magnetic state, whose order, uneven filling of the orbitals or slight distortion can give a site a gradient or an asymmetry that the structure's symmetry forbids. Where it makes a site's atoms differ, the largest is given. An NQR line leaves out the hyperfine field of that order, which would split it.", "The remaining notes are on the crystal's structure and ground state.", "r²SCAN puts the magnetic metals Cr, Fe and Co too low in energy beside many of their compounds, so one that has been made can seem unstable, most of all where that element is among its competing phases.", "r²SCAN can give a metal moments that are too large, or that the real one lacks, and can choose the wrong order."], "caution": "Some of these results are doubtful; see the notes after them.", "values": {"sites": {"Co1": {"Vzz_1e21_V_per_m2": -0.58, "asymmetry": 0.73, "isotope": "59Co", "quadrupole_coupling_size_MHz": 5.94, "highest_NQR_line_MHz": 1.2}, "Co2": {"Vzz_1e21_V_per_m2": 0.6, "asymmetry": 0.4, "isotope": "59Co", "quadrupole_coupling_size_MHz": 6.06, "highest_NQR_line_MHz": 1.28}, "Co3": {"Vzz_1e21_V_per_m2": 0.68, "asymmetry": 0.46, "isotope": "59Co", "quadrupole_coupling_size_MHz": 6.93, "highest_NQR_line_MHz": 1.45}, "Rh": {"Vzz_1e21_V_per_m2": -2.28, "asymmetry": 0.95}, "As1": {"Vzz_1e21_V_per_m2": -8.64, "asymmetry": 0.85, "Vzz_axis": "towards a neighbouring Co", "isotope": "75As", "quadrupole_coupling_size_MHz": 65.0, "highest_NQR_line_MHz": 36.2}, "As2": {"Vzz_1e21_V_per_m2": -7.55, "asymmetry": 0.95, "Vzz_axis": "towards a neighbouring Co", "isotope": "75As", "quadrupole_coupling_size_MHz": 56.8, "highest_NQR_line_MHz": 32.4}, "As3": {"Vzz_1e21_V_per_m2": 12.7, "asymmetry": 0.52, "Vzz_axis": "at 89° to its shortest bond (to Co)", "isotope": "75As", "quadrupole_coupling_size_MHz": 95.9, "highest_NQR_line_MHz": 50.0}, "As4": {"Vzz_1e21_V_per_m2": 13.4, "asymmetry": 0.44, "Vzz_axis": "at 87° to its shortest bond (to Co)", "isotope": "75As", "quadrupole_coupling_size_MHz": 101, "highest_NQR_line_MHz": 52.2}}}, "structure": {"cell": {"a": 5.329, "b": 3.501, "c": 5.95, "beta": 90.15}, "sites": [["Co", "1a", 0, 0, 0], ["Co", "1a", 0.4965, 0, 0.9156], ["Co", "1b", 0.4958, 0.5, 0.5115], ["Rh", "1b", 0.9955, 0.5, 0.4088], ["As", "1a", 0.3117, 0, 0.2885], ["As", "1a", 0.7846, 0, 0.6325], ["As", "1b", 0.2059, 0.5, 0.8004], ["As", "1b", 0.6952, 0.5, 0.1117]], "relaxed_in": "r²SCAN", "starting_structure": "a calculated one from the Open Quantum Materials Database"}, "ground_state": {"method": "r²SCAN", "program": "dft", "energy_above_hull_meV_per_atom": 56, "magnetic_order": "ferromagnetic"}, "notes_on_the_results": {"notes": ["By Löwdin's projections, As1's p orbital along the axis of Vzz holds 1.27 electrons, and the two across it 1.14 each on average; As3's p orbital along the axis of Vzz holds 1.10 electrons, and the two across it 1.25 each on average; As4's p orbital along the axis of Vzz holds 1.09 electrons, and the two across it 1.22 each on average. These counts move charge from anions to cations, so they compare only between sites with like neighbours, and to about 0.03 electron. In our tests an imbalance of under 0.2 electron followed the gradient poorly.", "At Co1, Co2, Co3 and Rh, a coarser mesh of k-points may change the gradient by up to a quarter, or by 0.04 × 10²¹ V/m² where it is small.", "Where the asymmetry is near 1, Vzz's sign and axis say little."]}, "run_times": {"this_property": ["r²SCAN single point with electric field gradients, 2 runs (8 atoms, spin-polarised): 4.1 min (1,664 k-points) and 7.0 min (3,520 k-points) on 16 vCPUs (AMD EPYC).", "r²SCAN single point (8 atoms, 784 k-points, spin-polarised): 2.6 min on 16 vCPUs (AMD EPYC).", "Together these used 3.7 vCPU-hours."]}}